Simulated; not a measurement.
{"formula": "Li2SrNpCl8", "space_group": "P2/m", "property": "relaxed structure and formation energy", "method": {"name": "r²SCAN+U (U = 1 eV on Np)", "program": "dft", "known_error": "On 18 oxides and halides of Np and Pu in our tests, each left out of the fit of its elements' energies, it missed measured formation enthalpies by 0.04 eV per atom on average, but, partly against estimated enthalpies, it put some halides 0.05 to 0.27 too low."}, "notes": ["A learned potential took the relaxation's first steps, and DFT finished it. No distortion of lower symmetry was looked for, except any that an order of spins or orbitals brings, so the crystal may be unstable against one.", "The values with spin–orbit coupling rest on a further run, with no atom moved and the spins started along c. All the others leave it out.", "The hull is built from a list of measured and predicted phases of these elements, in the same method. Most of those were relaxed by a learned potential and then loosely by DFT, which in a few left the potential's cell as it was.", "The energies of the metals with a U, and of O₂, F₂ and Cl₂, each have a shift that is fitted to measured formation enthalpies.", "In our tests on halides, partly against estimated enthalpies, the method favoured trivalent Np too much, by up to 0.25 eV per atom, which bears on the energy above the hull.", "A label such as Cl1 counts that element's sites, in the structure's order.", "The formation energy is relative to bcc Li, fcc Sr (ferromagnetic in r²SCAN, unlike the real metal; the moments lower that metal by about 8 meV per Sr atom), Np's fitted energy and Cl₂'s fitted energy.", "Our list of phases has no other structure of this formula, so none was compared.", "The moments on neptunium are the spins alone, without the orbital moment, which opposes the spin and is usually as large or larger. The real moments on neptunium, and their order, may be quite different, or they may vanish.", "Neptunium has no stable isotope, so this crystal is radioactive.", "The formation energy isn't corrected for spin–orbit coupling.", "In our tests on NpO₂ and PuO₂, the gap in r²SCAN+U was 0.9 to 1.4 eV too narrow (against the measured gaps in McCleskey et al., J. Appl. Phys. 113, 013515, 2013).", "With spin–orbit coupling a gap in r²SCAN+U is usually too narrow, so it needn't be nearer the real one than the gap without.", "r²SCAN+U can choose the wrong magnetic order, or give one to a crystal that really has none."], "caution": "Some of these results are doubtful; see the notes after them.", "structure": {"cell": {"a": 6.147, "b": 8.61, "c": 6.21, "beta": 93.32}, "sites": [["Li", "2i", 0, 0.1953, 0], ["Sr", "1g", 0.5, 0, 0.5], ["Np", "1h", 0.5, 0.5, 0.5], ["Cl", "2m", 0.2025, 0, 0.8289], ["Cl", "2n", 0.2341, 0.5, 0.8014], ["Cl", "4o", 0.2718, 0.2716, 0.3069]], "relaxed_in": "r²SCAN+U (U = 1 eV on Np)", "before_relaxation": {"source": "a calculated one from the Alexandria database", "space_group": "P2/m", "cell": {"a": 6.253, "b": 8.704, "c": 6.269, "beta": 94.03}, "sites": [["Li", "2i", 0, 0.1903, 0], ["Sr", "1g", 0.5, 0, 0.5], ["Np", "1h", 0.5, 0.5, 0.5], ["Cl", "2m", 0.1931, 0, 0.8168], ["Cl", "2n", 0.2287, 0.5, 0.7834], ["Cl", "4o", 0.2847, 0.2722, 0.2958]]}}, "values": {"formation_energy_eV_per_atom": -2.217, "energy_above_hull_meV_per_atom": 47, "band_gap_eV": 2.28, "gap_is_direct": false, "least_direct_gap_eV": 2.32, "density_g_per_cm3": 3.15, "volume_Å3_per_atom": 27.34, "magnetic_order": "ferromagnetic", "kind_of_order_is_decided_in_this_method": false, "net_moment_μB_per_formula_unit": 3.0, "band_gap_with_spin_orbit_eV": 2.1, "dimensions_of_bonding": 3, "is_polar": false, "nearest_neighbours_Å": {"Li–Cl": 2.38, "Np–Cl": 2.56, "Sr–Cl": 2.82}, "neighbours": {"Li": "4 Cl (2 at 2.38 and 2 at 2.55 Å) [LiCl₄, with angles of 90, 100, 101 and 150°]", "Sr": "6 Cl (2 at 2.82 and 4 at 2.95 Å) [SrCl₆ octahedron, angles 75 to 105°]", "Np": "6 Cl (2 at 2.56 and 4 at 2.66 Å) [NpCl₆ octahedron, angles 85 to 95°]", "Cl1": "2 Li at 2.38 Å (90° apart) and 1 Sr at 2.82 Å", "Cl2": "1 Np at 2.56 Å", "Cl3": "1 Li at 2.55 Å, 1 Np at 2.66 Å and 1 Sr at 2.95 Å"}, "shortest_distances_of_other_pairs_Å": {"Li–Li": 3.36}, "lowest_mixture_of_other_formulas": [{"formula": "Li2NpCl6", "space_group": "P-31m", "share_of_atoms": 0.75, "formation_energy_eV_per_atom": -2.072, "structure_is_by_analogy": true}, {"formula": "SrCl2", "space_group": "Fm-3m", "share_of_atoms": 0.25, "formation_energy_eV_per_atom": -2.837, "structure_is_from": "the Materials Project"}], "energy_above_that_mixture_meV_per_atom": 47}, "notes_on_the_results": {"notes": ["Another state ties with parallel spins, which are shown by convention.", "The lowest orders that were compared lie within 1 meV per magnetic atom of each other, so in this method the crystal would order only below about 10 K, if at all, unless other pairs of spins couple more strongly.", "Through its 4 Cl, Li shares an edge with 1 Li, and corners with 4 Sr and 2 Np. Through its 6 Cl, Sr shares edges with 2 Np, and corners with 8 Li. Through its 6 Cl, Np shares edges with 2 Sr, and corners with 4 Li.", "The magnetic order is undecided, since the lowest states are too close to rank with confidence.", "The gap depends on the order: in r²SCAN+U and on the same k-points, another state, with opposed spins and no net moment, has a gap that is 0.07 eV wider.", "Occupations of the f shells' natural orbitals, out of 1 for each spin, with U = 1 eV on Np: Np, majority 1.00 × 3, 0.19, 0.13, 0.12, 0.00 and minority 0.12, 0.09, 0.08, 0.03 × 2, 0.02, 0.00. These 5f orbitals are found without spin–orbit coupling, which would mix them, so the real states are combinations of them.", "The electrons with a U may settle in several states, and this is the lowest that a search found in this cell.", "The band gap is indirect, from the zone-boundary point k = (0.5, 0, −0.5) to the zone-boundary point k = (0.5, 0.5, −0.5). Both edges of the gap belong to the majority spin. The least direct gap within one spin lies at the zone-boundary point k = (0.5, 0, 0). Here k is in the reciprocal axes of the conventional cell."]}, "run_times": {"relaxation_and_ground_state": ["The learned potential PET-OMat, first guess at the structure, which DFT may not use (12 atoms): 11 s on 4 vCPUs (AMD EPYC).", "r²SCAN+U single point, 15 runs: from 13 s (12 atoms, 24 k-points, light settings) to 2.1 min (12 atoms, 36 k-points, spin-polarised) on 4 vCPUs (Intel Xeon), summing to 14 min.", "r²SCAN+U single point, 2 runs (spin-polarised): 38 s (12 atoms, 108 k-points) and 65 s (24 atoms, 54 k-points) on 16 vCPUs (Intel Xeon).", "r²SCAN+U search for the lowest filling of the orbitals, 2 runs (12 atoms, 8 k-points, spin-polarised, light settings): 20 to 39 s each on 4 vCPUs (Intel Xeon).", "r²SCAN+U relaxation (12 atoms, 36 k-points, spin-polarised, 18 steps): 3.6 min on 16 vCPUs (Intel Xeon).", "r²SCAN+U single point with band energies, 2 runs (12 atoms, 108 k-points, spin-polarised): 47 s (bands at 91 k-points) and 59 s (bands at 66 k-points) on 16 vCPUs (Intel Xeon).", "r²SCAN+U single point with band energies (12 atoms, 24 k-points, bands at 17 k-points, spin-polarised): 36 s on 4 vCPUs (Intel Xeon).", "r²SCAN+U+SOC single point with band energies, 2 runs (12 atoms, 24 k-points): 1.8 min (bands at 17 k-points) and 6.3 min (with a search for the band edges over many further k-points) on 16 vCPUs (Intel Xeon).", "Together these used 5.1 vCPU-hours."]}}